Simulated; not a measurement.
{"formula": "Ti2GeSi3", "space_group": "C222_1", "property": "Bader charges", "method": {"name": "r²SCAN, with Bader's analysis of the density", "program": "our DFT code", "known_error": "In our tests on over 100 crystals, our DFT code's and VASP's mean charges of an element differed by 0.01 e in the median, and by about 0.3 e at most, in perchlorates, where our DFT code's match a calculation with all the electrons."}, "notes": ["A Bader charge is not an oxidation state: in a salt it's usually smaller, and in an alloy it also counts how the atoms share the space.", "Our own script averages the atoms' charges, and gives any maximum of the density on a bond between two like atoms of a non-metal or metalloid to those atoms.", "Electrons between the atoms, as in an electride, count as an atom's unless the density has a maximum there."], "values": {"mean_charges_e": {"Ti": 1.26, "Ge": -0.65, "Si": -0.62}, "mean_basin_volumes_Å3": {"Ti": 9.9, "Ge": 17.0, "Si": 16.6}}, "structure": {"cell": {"a": 4.843, "b": 8.335, "c": 8.581}, "sites": [["Ti", "4a", 0.2472, 0, 0], ["Ti", "4b", 0, 0.751, 0.25], ["Ge", "4b", 0, 0.4146, 0.25], ["Si", "4b", 0, 0.0873, 0.25], ["Si", "8c", 0.244, 0.1638, 0.4968]], "relaxed_in": "r²SCAN", "starting_structure": "an ordered model of a disordered alloy, made by putting other elements into a structure from the Materials Project or the Crystallography Open Database and relaxing it with the learned potential PET-OMat"}, "ground_state": {"method": "r²SCAN", "program": "our DFT code", "energy_above_hull_meV_per_atom": 65, "magnetic_order": "none"}, "run_times": {"this_property": ["Our DFT code, r²SCAN single point with Bader charges (12 atoms, 500 k-points): 25 s on 4 vCPUs (AMD EPYC)."]}}